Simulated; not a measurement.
{"fragment": "SiI2", "formula": "SiI2", "covered_by": "O*, 8 in the cell, or 5.9 a nm²", "face": "Mo₃Si(110)", "about": "Part of a network of reactions for the thermal atomic layer deposition of Mo3Si on itself. The slab was cut from the crystal at rev-vdW-DF2's lattice (a = 4.891 Å), and is 6.7 Å thick, with its lowest 44% of atoms held and Si outermost. In rev-vdW-DF2 it had the lowest surface energy of 15 endings of 5 low-index faces that aren't polar, each in its smallest cell, at chemical potentials midway between those of the film's equilibria with its two neighbouring solids. In rev-vdW-DF2's tests of this slab with Cl, CO and an adatom, a finer k-mesh than the energies' moved an energy of adsorption by up to 0.008 eV (0.5%), a wider cell (where the site was the same) by 0.005 eV (0.3%), and more held layers by 0.05 eV (3.1%), where the percentages are of those energies' mean size.", "method": "Plane-wave PAW DFT in our DFT code. rev-vdW-DF2 made the structures and vibrations, from starts that learned potentials proposed, and r²SCAN+rVV10, optB88-vdW and RPBE are single points on those structures. optB88-vdW is close kin to rev-vdW-DF2, so their agreement shows little. RPBE has no dispersion, so it binds large fragments too weakly, to the slab and to each other. A star marks what is adsorbed. Energies are electronic, with no zero-point energy unless they say so. PET-MAD ran with D3 dispersion. The slab is Mo48Si24, with its lowest 32 atoms held, in a cell of 1.35 nm² by 22.5 Å, with a dipole correction. Its k-mesh is 2×2 shifted for structures and 3×3 shifted for energies, which are extrapolated from a Gaussian smearing of 0.2 eV. Each energy had a search for lower electronic states. rev-vdW-DF2's also tested for a magnet, and the other methods have spin only where it found one. In a bond or a structure the slab's atoms are marked (s) and the layer's (l), and z is from the slab's highest atom under the layer alone. Atoms count as bonded within 1.22 times the sum of their covalent radii plus 0.1 Å, and hollows of different stacking aren't told apart. Wavenumbers are with the slab held still, so by the reduced mass the stretch of a bond to one of its atoms is too low, by up to about half where that atom is much the lighter. The layer is held still too, so the stretch of a heavy atom's bond to one of its light atoms can be several times too low. The layer's copies are spectators, and whatever the equation names is added to them. Every structure has that same count, which stay whole on the slab but are arranged anew, and its energy is taken against the layer alone, as its own search arranged it, which needn't be the lowest way. What is added can squeeze the spectators into the rest of a small cell, which can cost more than on a wide face at this coverage. Only a metal atom that is added, bare or in a complex, may bond to spectators, and not if one of its ligands is their like. Any other bond to one counts as another species, and so as another step. Whether such a layer would form, or last at a process's temperature, isn't tested here.", "the_layer_alone_in_rev-vdW-DF2": {"copies_by_their_bonds": {"O to 2 Mo and 1 Si": 8}}, "known_errors": ["Against 9 binding energies of H, O and small molecules on Ru, Rh and Ir, derived from measurements, the mean absolute error was 0.33 eV (29% of the mean size) in rev-vdW-DF2, 0.49 (43%) in r²SCAN+rVV10, 0.33 (29%) in optB88-vdW and 0.29 (25%) in RPBE. In rev-vdW-DF2, all of them were too strong. RPBE's error is mostly that of NH₃ and two alkanes, which it binds too weakly or not at all. In rev-vdW-DF2, 7 differences between them of over 0.2 eV (0.61 on average) were 25% off, and 100% had the right sign. So rev-vdW-DF2 missed our pass mark (0.2 eV and 25%, with differences under 50% off and 85% right in sign). Trends between faces are barely tested. No measured case had a halogen, a precursor or a large ligand, or was on Mo or a compound.", "That check is of clean faces. Among spectators only two values were checked, water's binding among O on Ru and CO's barrier to burning among O on Rh (with 0.44 of a layer, against the measured 0.5), and the mean absolute error was 0.18 eV (20% of the mean size) in rev-vdW-DF2, 0.33 (37%) in r²SCAN+rVV10, 0.18 (21%) in optB88-vdW and 0.27 (30%) in RPBE. These are too few for a pass.", "A lower arrangement may exist. A fragment that is no step's reactant has seldom had such a start.", "Of 161 random states and tops on covered faces, a search twice as long from another seed found one lower by over 0.1 eV for 29 (18%), by 1.12 eV at most, and only a higher one for 25. It found one for 1 of the 2 that had none.", "In 14 random cases with no spin in the narrower cells, VASP's r²SCAN+rVV10 gave the saddles' heights over their two ends within 0.008 eV of this program's on average (1.0% of their mean size), and 0.04 eV at worst."], "search": "The learned potential PET-MAD relaxed 64 starts, and then 32 changes to the lowest. Some were set aside, as it broke up (14 starts); it bonded to a spectator (8 starts). Another learned potential relaxed the lowest again. DFT relaxed 5 of the proposed structures.", "reaction": "SiI2(g) → SiI2*", "its_energy_eV": {"covered": {"rev-vdW-DF2": -2.33, "r²SCAN+rVV10": -2.61, "optB88-vdW": -2.29, "RPBE": -1.31, "range": "1.30 eV, 61% of their mean size (0.32 eV without RPBE)", "signs": "agree"}, "clean": {"rev-vdW-DF2": -2.97, "r²SCAN+rVV10": -3.07, "optB88-vdW": -2.9, "RPBE": -1.82}}, "rise_from_the_clean_face_eV": {"rev-vdW-DF2": 0.63, "r²SCAN+rVV10": 0.46, "optB88-vdW": 0.61, "RPBE": 0.5, "range": "0.17 eV, 31% of their mean size (0.17 eV without RPBE)", "signs": "agree"}, "in_rev-vdW-DF2": {"bonded": "I to 1 Mo; Si to 1 Mo and 1 Si", "bonded_on_the_clean_face": "I to 1 Mo (×2); Si to 1 Mo and 1 Si", "bonds_to_the_slab_Å": {"I1–Mo(s)": [2.93], "Si2–Si(s)": [2.34], "Si2–Mo(s)": [2.48]}, "own_bonds_Å": {"I1–Si2": 2.69, "Si2–I3": 2.46}, "bader_charge_e": -0.11, "bader_charges_e": {"I1": -0.31, "Si2": 0.6, "I3": -0.4}, "work_function_eV": {"the_layer_alone": 5.3, "with_it": 5.14}, "wavenumbers_cm-1": "23 31 41 62 84 107 210 242 422", "to_the_nearest_spectators_Å": ["Si2–O(l) 3.21", "I3–O(l) 3.69", "I1–O(l) 3.77"], "structure_Å": "I1 0.00 0.00 2.34; Si2 -1.53 2.08 1.59; I3 -2.74 2.79 3.62; Mo(s) 0.09 -0.07 -0.59; Mo(s) -0.73 2.99 -0.57; Si(s) -2.38 0.71 -0.10; O(l) 1.15 3.39 0.41; O(l) -4.96 3.80 0.85; O(l) 2.99 -1.70 0.79"}, "doubts": ["Some of these results are doubtful; see the notes after them."], "notes_on_the_results": {"doubts": ["In rev-vdW-DF2 3 of 5 starts of SiI2* didn't stay as they were. The lowest of those became SiI* + I*, 0.20 eV below the given state, which may be short-lived.", "In rev-vdW-DF2 1 of 5 starts of SiI2* on the clean face didn't stay as they were. The lowest of those became 2 I* + Si*, 0.32 eV below the given state, which may be short-lived."]}, "run_times": ["a search for a fragment's layers with the learned potential PET-MAD (104 atoms): 3,660 s on 16 vCPUs (AMD EPYC).", "anneals by molecular dynamics, and relaxations with a learned potential, and not DFT (80 atoms): 89 s on one shared H100.", "relaxations with a learned potential, and not DFT, 2 runs (80 to 83 atoms): 1 to 2 s each on one shared H100.", "rev-vdW-DF2 relaxation of a slab in our DFT code, 10 runs (80 to 83 atoms): 82 to 432 s each on 16 vCPUs (AMD EPYC, Intel Xeon).", "rev-vdW-DF2 single point on a slab in our DFT code, with a search for lower electronic states, 3 runs (80 to 83 atoms): 67 to 389 s each on 16 vCPUs (AMD EPYC, Intel Xeon).", "a search for a fragment's poses with the learned potential PET-MAD (75 atoms): 483 s on 16 vCPUs (AMD EPYC).", "a search for a fragment's poses among spectators with the learned potential PET-MAD (83 atoms): 418 s on 16 vCPUs (Intel Xeon).", "r²SCAN+rVV10 single point on a slab in our DFT code, with a search for lower electronic states, 2 runs (80 to 83 atoms): 158 to 176 s each on 16 vCPUs (AMD EPYC).", "optB88-vdW single point on a slab in our DFT code, with a search for lower electronic states, 2 runs (80 to 83 atoms): 51 to 61 s each on 16 vCPUs (AMD EPYC).", "RPBE single point on a slab in our DFT code, with a search for lower electronic states, 2 runs (80 to 83 atoms): 32 to 64 s each on 16 vCPUs (AMD EPYC).", "rev-vdW-DF2 force constants of an adsorbate by finite differences in our DFT code (83 atoms): 593 s on 16 vCPUs (Intel Xeon)."]}